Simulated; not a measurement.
{"formula": "Sc6Ga5Al", "space_group": "Immm", "property": "Bader charges", "method": {"name": "r²SCAN, with Bader's analysis of the density", "program": "our DFT code", "known_error": "In our tests on over 100 crystals, our DFT code's and VASP's mean charges of an element differed by 0.01 e in the median, and by about 0.3 e at most, in perchlorates, where our DFT code's match a calculation with all the electrons."}, "notes": ["A Bader charge is not an oxidation state: in a salt it's usually smaller, and in an alloy it also counts how the atoms share the space.", "Our own script averages the atoms' charges, and gives any maximum of the density on a bond between two like atoms of a non-metal or metalloid to those atoms.", "Electrons between the atoms, as in an electride, count as an atom's unless the density has a maximum there."], "values": {"mean_charges_e": {"Sc": 1.35, "Ga": -1.4, "Al": -1.1}, "mean_basin_volumes_Å3": {"Sc": 12.3, "Ga": 25.2, "Al": 24.7}}, "structure": {"cell": {"a": 4.725, "b": 6.703, "c": 14.186}, "sites": [["Sc", "4g", 0, 0.2444, 0], ["Sc", "8l", 0, 0.2526, 0.3312], ["Ga", "2b", 0, 0.5, 0.5], ["Ga", "4i", 0, 0, 0.1672], ["Ga", "4j", 0.5, 0, 0.3382], ["Al", "2c", 0.5, 0.5, 0]], "relaxed_in": "r²SCAN", "starting_structure": "a calculated one from the Alexandria database"}, "ground_state": {"method": "r²SCAN", "program": "our DFT code", "energy_above_hull_meV_per_atom": 58, "magnetic_order": "none"}, "run_times": {"this_property": ["Our DFT code, r²SCAN single point with Bader charges (12 atoms, 432 k-points): 13 s on 16 vCPUs (AMD EPYC)."]}}